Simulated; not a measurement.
{"subject": "A step of wet etching: the B–O bond of B(OH)₂–OSi(OH)₃, attacked in water by HF₂⁻ with NH₄⁺, with 3 further water molecules", "context": "The cluster is a free molecule that stands for one site of borosilicate glass, with no lattice to hold it. The etchant is met in buffered HF. Clusters and etchants are crossed systematically, so this needn't be a workable etch, and one step's rate isn't a film's etch rate.", "cluster_smiles": "O[Si](O)(O)[O:2][B:1](O)O", "etchant_smiles": "[F-:3].F.[NH4+]", "numbered_atoms": "1 is the centre, 2 leaves it, and 3 or an atom like it attacks. Protons on N, O, S and halogens are free to move, so the names are of the starting forms.", "total_charge": 0, "method": {"search": "A learned potential (OrbMol-v2), with a correction for the solvent that we fitted to DFT, searched at random for the complexes, intermediates and saddles, with protons passing directly or by way of the other molecules. It kept only paths on which the named etchant breaks the named bond, though a water may bind the centre too, and which leave the cluster's other bonds whole. So an attack by another of the molecules, on another bond or on a capping group may be faster. Most of that search ran on a quicker network that we taught to copy the potential, which then refined the lowest. All structures are closed shells, so no path by way of radicals, or of the solid's own electrons and holes, was searched.", "structures_and_vibrations": "B3LYP-D4 in PySCF, in a C-PCM continuum of water with SMD's radii (but at least 2 Å for metals), then converged the lowest candidates, followed each saddle downhill to both its ends by relaxations in short steps, and gave the vibrations, by differences of its forces. Its basis is def2-SVP on H to F, and def2-TZVP on heavier atoms without the main groups' f functions, with diffuse functions on N, chalcogens and halogens. Every structure, vibration and energy here is from DFT or beyond. ", "energies": "Final energies are single points by PySCF, in the def2-TZVPD basis with density fitting, in SMD's continuum of water at 25 °C, with SMD18's radii for Br and I and at least 2 Å for each metal. Elements past Kr have def2's scalar-relativistic core potentials, and there is no other relativity, no spin–orbit coupling and no counterpoise correction. The second continuum is C-PCM, with 1.2 times the van der Waals radii (1.32 Å for H, and at least 2.4 Å for metals) and no surface tensions. The values in a vacuum are on the same structures. There most ions with two or more negative charges don't bind their last electrons, which only the basis holds in. CCSD(T) is a composite estimate of its basis limit in a vacuum, with ωB97M-V's solvation energy added: Hartree–Fock in quadruple zeta, MP2's correlation extrapolated from triple and quadruple zeta (both by PySCF), and Psi4's DLPNO-CCSD(T) less its local MP2 in triple zeta, with its normal cut-offs, but for a tight one on pairs and looser ones on triples. The bases are jun-cc-pV(n+d)Z for H, B to F and Al to Cl, cc-pwCVnZ for the d block, and aug-cc-pwCVnZ less its highest diffuse shell for the heavier p block, with core potentials from Cu on. The d block's outer cores and the heavier p block's d shells are correlated, and other cores are frozen. On 14 small reactions of ours, the local approximation was 0.014 eV (0.6% of their mean size) from canonical CCSD(T) on average, and at most 0.04 eV (3%), and bound every complex a little too weakly.", "charges_and_bond_orders": "Charges, Wiberg's bond orders (both in intrinsic atomic orbitals) and frontier levels are ωB97M-V's in SMD. Atoms are numbered by their lines in that point's own structure, and angles are in degrees.", "free_energies": "A free energy adds to each method's energy the zero-point and thermal terms of a rigid rotor and harmonic oscillator, with Grimme's free-rotor entropy for soft modes, at 1 mol/L. Each state is the lowest arrangement that was found for it, with no symmetry number or entropy of conformers, so values are for one bond. Changes of conformer and of hydrogen bonds, the moves of protons away from an intermediate's centre or within the reactants' and products' complexes, and a metal's uptake of water are all taken to be fast.", "barriers_and_rates": "The barrier is the largest rise in free energy along the path, from the separate reactants, their complex, or any intermediate that is reached before that rise's top. B3LYP-D4, with estimated thermal terms, judges which minima off the path are so reached. But where such a minimum seemed deep enough to raise the barrier, and its way in lay within about 30 kJ/mol of that top, ωB97M-V at 25 °C settles it for all methods. Every method's barrier is along the path that is lowest by ωB97M-V, which needn't be its own lowest. Rates are Eyring's, with no tunnelling or recrossing. The continuum is that of pure water at 25 °C at every temperature, which is a rough stand-in for a hot or concentrated bath, and its own entropy is counted in the energy. Bringing molecules together costs a gas's entropy here, so a barrier from the separate reactants probably grows too fast with temperature, by roughly 15 kJ/mol in 100 K, and these rates give no reliable activation energy."}, "known_errors": "These calculations missed their check against measurements, in every method. On 31 measured rates of molecules in water, ωB97M-V's barriers are 13 kJ/mol (17%) off on average, which is over a hundredfold in rate. It orders 49 of 53 clearly different pairs of molecules' rates rightly, but its differences are about as far off as the measured ones are large. Against 19 etch rates of Si, Ge and their compounds, each taken as one site's barrier, it's 27 kJ/mol (30%) off, and orders only 16 of 21 clear pairs rightly, so it doesn't predict selectivities. Its 22 activation energies are 30 kJ/mol (51%) too low on average. No molecule tested an oxidation, fluoride's attack on Si, or any bond of Si or Ge but Si–O, and nothing tested HfO₂, ZrO₂, a low-k film or any III–V compound but AlN. For four reactions of fluoroborates, ωB97M-V's barriers are 16 kJ/mol (17%) off on average. In our own tests, three new searches in place of the one, with an earlier and less thorough way of following them up, moved 102 barriers by 4 kJ/mol (6%) on average, 13 of them by over 10, and by at most 26. Converging and vibrating the structures again in a triple-zeta basis on every atom moved 21 smaller cases' barriers by 1.2 kJ/mol (1.4%) on average, and by at most 4. The forces leave out the grid's response. Adding it, on a finer grid, moved 34 structures' free energies by 0.3 kJ/mol on average (0.4% of a typical barrier), and by at most 3.", "separate_reactants": {"about": "The zero of every level is the cluster alone at 1 mol/L, and the etchant together with its waters at 1 mol/L, each in the continuum. That leaves out the coming together of HF₂⁻ and NH₄⁺ from a dilute bath, whose free energy is +11 kJ/mol by ωB97M-V at 1 mol/L, from three waters round each.", "cluster": {"centre": "B2", "centre's_charge": 0.99, "centre's_neighbours": [{"atoms": "B2–O4", "group": "O(Si), which leaves", "length_ang": 1.375, "bond_order": 0.94, "charge": -0.89, "hydrogen_bonds_accepted": 0}, {"atoms": "B2–O1", "group": "OH", "length_ang": 1.367, "bond_order": 1.01, "charge": -0.75, "hydrogen_bonds_accepted": 0, "angle_from_the_leaving_atom": 121}, {"atoms": "B2–O3", "group": "OH", "length_ang": 1.369, "bond_order": 1.0, "charge": -0.75, "hydrogen_bonds_accepted": 0, "angle_from_the_leaving_atom": 119}], "highest_filled_eV": -11.565, "lowest_empty_eV": 0.49}, "etchant_with_its_waters": {"molecules": "HF₂⁻ + NH₄⁺ + 3 H₂O", "highest_filled_eV": -11.541}}, "mechanism": "associative: the centre takes a new group, and the bond breaks afterwards", "lowest_path_found": [{"point": "the reactants' complex", "molecules": "BSiH₅O₆ + 2 F⁻ + NH₄⁺ + H₃O⁺ + 2 H₂O", "free_energy_at_25_C_kJ_per_mol": {"PBE0-D3(BJ)": 9.8, "r²SCAN-D4": 3.1, "LC-ωPBE-D3(BJ)": 18.3}, "energy_without_thermal_terms_by_ωB97M-V_kJ_per_mol": -54.6, "centre": "B6", "centre's_charge": 0.97, "centre's_neighbours": [{"atoms": "B6–O5", "group": "O(Si), which leaves", "length_ang": 1.371, "bond_order": 0.94, "charge": -0.88, "hydrogen_bonds_accepted": 0}, {"atoms": "B6–O7", "group": "OH", "length_ang": 1.363, "bond_order": 1.03, "charge": -0.77, "hydrogen_bonds_accepted": 0, "angle_from_the_leaving_atom": 121}, {"atoms": "B6–O8", "group": "OH", "length_ang": 1.374, "bond_order": 1.0, "charge": -0.75, "hydrogen_bonds_accepted": 0, "angle_from_the_leaving_atom": 119}]}, {"point": "saddle 1", "what": "Between the two ends of its descents, B6–F9 forms.", "unstable_mode_per_cm": "252i", "that_mode_mostly_changes": ["B6–F9"], "free_energy_at_25_C_kJ_per_mol": {"PBE0-D3(BJ)": 36.5, "r²SCAN-D4": 26.1, "LC-ωPBE-D3(BJ)": 41.7}, "energy_without_thermal_terms_by_ωB97M-V_kJ_per_mol": -34.0, "centre": "B6", "centre's_charge": 0.92, "centre's_neighbours": [{"atoms": "B6–O5", "group": "O(Si), which leaves", "length_ang": 1.391, "bond_order": 0.9, "charge": -0.88, "hydrogen_bonds_accepted": 0}, {"atoms": "B6–O7", "group": "OH", "length_ang": 1.407, "bond_order": 0.9, "charge": -0.73, "hydrogen_bonds_accepted": 1, "angle_from_the_leaving_atom": 113}, {"atoms": "B6–O8", "group": "OH", "length_ang": 1.394, "bond_order": 0.95, "charge": -0.76, "hydrogen_bonds_accepted": 0, "angle_from_the_leaving_atom": 118}, {"atoms": "B6–F9", "group": "F", "length_ang": 1.952, "bond_order": 0.27, "charge": -0.58, "hydrogen_bonds_accepted": 2, "angle_from_the_leaving_atom": 100}]}, {"point": "intermediate 1", "what": "an adduct", "molecules": "BSiH₅O₆F⁻ + HF + NH₄⁺ + 3 H₂O", "free_energy_at_25_C_kJ_per_mol": {"PBE0-D3(BJ)": 8.6, "r²SCAN-D4": 4.3, "LC-ωPBE-D3(BJ)": 11.5}, "energy_without_thermal_terms_by_ωB97M-V_kJ_per_mol": -60.9, "centre": "B6", "centre's_charge": 0.93, "centre's_neighbours": [{"atoms": "B6–O5", "group": "O(Si), which leaves", "length_ang": 1.444, "bond_order": 0.8, "charge": -0.91, "hydrogen_bonds_accepted": 0}, {"atoms": "B6–O7", "group": "OH", "length_ang": 1.487, "bond_order": 0.73, "charge": -0.7, "hydrogen_bonds_accepted": 1, "angle_from_the_leaving_atom": 106}, {"atoms": "B6–O8", "group": "OH", "length_ang": 1.454, "bond_order": 0.81, "charge": -0.77, "hydrogen_bonds_accepted": 1, "angle_from_the_leaving_atom": 116}, {"atoms": "B6–F9", "group": "F", "length_ang": 1.455, "bond_order": 0.66, "charge": -0.52, "hydrogen_bonds_accepted": 1, "angle_from_the_leaving_atom": 110}]}, {"point": "saddle 2", "what": "Between the two ends of its descents, H27 moves from O13 to O5 and H28 moves from F9 to O13.", "unstable_mode_per_cm": "551i", "that_mode_mostly_changes": ["O13–H27", "O5–H27"], "free_energy_at_25_C_kJ_per_mol": {"PBE0-D3(BJ)": 21.4, "r²SCAN-D4": 13.0, "LC-ωPBE-D3(BJ)": 25.4}, "energy_without_thermal_terms_by_ωB97M-V_kJ_per_mol": -41.7, "centre": "B6", "centre's_charge": 0.96, "centre's_neighbours": [{"atoms": "B6–O5", "group": "OH(Si), which leaves", "length_ang": 1.557, "bond_order": 0.6, "charge": -0.82, "hydrogen_bonds_accepted": 0}, {"atoms": "B6–O7", "group": "OH", "length_ang": 1.437, "bond_order": 0.83, "charge": -0.75, "hydrogen_bonds_accepted": 1, "angle_from_the_leaving_atom": 111}, {"atoms": "B6–O8", "group": "OH", "length_ang": 1.447, "bond_order": 0.81, "charge": -0.77, "hydrogen_bonds_accepted": 1, "angle_from_the_leaving_atom": 109}, {"atoms": "B6–F10", "group": "F", "length_ang": 1.418, "bond_order": 0.72, "charge": -0.51, "hydrogen_bonds_accepted": 0, "angle_from_the_leaving_atom": 104}], "other_changing_bonds": [{"atoms": "O5–H27", "length_ang": 1.17, "bond_order": 0.44}, {"atoms": "F9–H28", "length_ang": 1.477, "bond_order": 0.18}, {"atoms": "O13–H27", "length_ang": 1.251, "bond_order": 0.38}, {"atoms": "O13–H28", "length_ang": 1.024, "bond_order": 0.66}]}, {"point": "intermediate 2", "what": "an adduct", "molecules": "BSiH₆O₆F + F⁻ + NH₄⁺ + 3 H₂O", "free_energy_at_25_C_kJ_per_mol": {"PBE0-D3(BJ)": 23.1, "r²SCAN-D4": 15.0, "LC-ωPBE-D3(BJ)": 25.2}, "energy_without_thermal_terms_by_ωB97M-V_kJ_per_mol": -51.5, "centre": "B6", "centre's_charge": 0.96, "centre's_neighbours": [{"atoms": "B6–O5", "group": "OH(Si), which leaves", "length_ang": 1.621, "bond_order": 0.51, "charge": -0.79, "hydrogen_bonds_accepted": 0}, {"atoms": "B6–O7", "group": "OH", "length_ang": 1.424, "bond_order": 0.87, "charge": -0.79, "hydrogen_bonds_accepted": 0, "angle_from_the_leaving_atom": 106}, {"atoms": "B6–O8", "group": "OH", "length_ang": 1.427, "bond_order": 0.85, "charge": -0.78, "hydrogen_bonds_accepted": 1, "angle_from_the_leaving_atom": 108}, {"atoms": "B6–F10", "group": "F", "length_ang": 1.414, "bond_order": 0.73, "charge": -0.51, "hydrogen_bonds_accepted": 0, "angle_from_the_leaving_atom": 103}]}, {"point": "saddle 3", "what": "Between the two ends of its descents, B6–O5 breaks.", "unstable_mode_per_cm": "191i", "that_mode_mostly_changes": ["O5–B6"], "free_energy_at_25_C_kJ_per_mol": {"PBE0-D3(BJ)": 38.0, "r²SCAN-D4": 31.0, "LC-ωPBE-D3(BJ)": 45.4}, "energy_without_thermal_terms_by_ωB97M-V_kJ_per_mol": -39.4, "centre": "B6", "centre's_charge": 0.99, "centre's_neighbours": [{"atoms": "B6–O5", "group": "OH(Si), which leaves", "length_ang": 1.972, "bond_order": 0.28, "charge": -0.83, "hydrogen_bonds_accepted": 0}, {"atoms": "B6–O7", "group": "OH", "length_ang": 1.383, "bond_order": 0.95, "charge": -0.76, "hydrogen_bonds_accepted": 0, "angle_from_the_leaving_atom": 102}, {"atoms": "B6–O8", "group": "OH", "length_ang": 1.387, "bond_order": 0.93, "charge": -0.76, "hydrogen_bonds_accepted": 1, "angle_from_the_leaving_atom": 102}, {"atoms": "B6–F10", "group": "F", "length_ang": 1.379, "bond_order": 0.78, "charge": -0.48, "hydrogen_bonds_accepted": 0, "angle_from_the_leaving_atom": 95}]}, {"point": "the products' complex", "molecules": "SiH₄O₄ + BH₂O₂F₂⁻ + NH₄⁺ + 3 H₂O", "free_energy_at_25_C_kJ_per_mol": {"PBE0-D3(BJ)": -13.5, "r²SCAN-D4": -16.0, "LC-ωPBE-D3(BJ)": -6.8}, "energy_without_thermal_terms_by_ωB97M-V_kJ_per_mol": -89.7, "centre": "B6", "centre's_charge": 1.02, "centre's_neighbours": [{"atoms": "B6–O5", "group": "OH(Si), which leaves", "length_ang": 3.595, "bond_order": 0, "charge": -0.92, "hydrogen_bonds_accepted": 1}, {"atoms": "B6–O7", "group": "OH", "length_ang": 1.455, "bond_order": 0.78, "charge": -0.78, "hydrogen_bonds_accepted": 1}, {"atoms": "B6–O8", "group": "OH", "length_ang": 1.451, "bond_order": 0.79, "charge": -0.77, "hydrogen_bonds_accepted": 1}, {"atoms": "B6–F9", "group": "F", "length_ang": 1.446, "bond_order": 0.66, "charge": -0.51, "hydrogen_bonds_accepted": 1}, {"atoms": "B6–F10", "group": "F", "length_ang": 1.428, "bond_order": 0.71, "charge": -0.53, "hydrogen_bonds_accepted": 0}]}], "barrier": {"at_25_C_kJ_per_mol": {"ωB97M-V": 39.7, "PBE0-D3(BJ)": 38.0, "r²SCAN-D4": 31.0, "LC-ωPBE-D3(BJ)": 45.4, "ωB97M-V in C-PCM": 45.7}, "range_over_the_methods_kJ_per_mol": 14.7, "that_range_as_percent_of_ωB97M-V's_barrier": 37, "by_ωB97M-V_it_runs": "from the separate reactants to saddle 1", "its_parts_by_ωB97M-V_kJ_per_mol": {"energy_in_a_vacuum": -22.6, "the_continuum": -11.5, "zero_point_energy": 13.5, "thermal_enthalpy": -5.5, "minus_T_times_entropy": 65.7}, "the_same_rise_by_the_structures'_B3LYP-D4_kJ_per_mol": 28.5}, "rates": [{"celsius": 25, "barrier_by_ωB97M-V_kJ_per_mol": 39.7, "log10_of_the_rate_per_second_with_1_mol_per_L_of_etchant_with_its_parts_together": {"ωB97M-V": 5.8, "PBE0-D3(BJ)": 6.1, "r²SCAN-D4": 7.4, "LC-ωPBE-D3(BJ)": 4.8, "ωB97M-V in C-PCM": 4.8}}, {"celsius": 80, "barrier_by_ωB97M-V_kJ_per_mol": 51.8, "log10_of_the_rate_per_second_with_1_mol_per_L_of_etchant_with_its_parts_together": {"ωB97M-V": 5.2, "PBE0-D3(BJ)": 5.5, "r²SCAN-D4": 6.5, "LC-ωPBE-D3(BJ)": 4.4, "ωB97M-V in C-PCM": 4.3}}], "other_minima": [{"point": "intermediate 3", "what": "an adduct", "molecules": "BSiH₆O₆F + F⁻ + NH₄⁺ + 3 H₂O", "free_energy_at_25_C_kJ_per_mol": {"ωB97M-V": 17.0, "PBE0-D3(BJ)": 14.8, "r²SCAN-D4": 8.6, "LC-ωPBE-D3(BJ)": 16.7}, "energy_without_thermal_terms_by_ωB97M-V_kJ_per_mol": -55.3, "centre": "B6", "centre's_charge": 0.94, "centre's_neighbours": [{"atoms": "B6–O5", "group": "O(Si), which leaves", "length_ang": 1.439, "bond_order": 0.81, "charge": -0.91, "hydrogen_bonds_accepted": 0}, {"atoms": "B6–O7", "group": "OH", "length_ang": 1.428, "bond_order": 0.87, "charge": -0.8, "hydrogen_bonds_accepted": 0, "angle_from_the_leaving_atom": 110}, {"atoms": "B6–O8", "group": "OH₂", "length_ang": 1.527, "bond_order": 0.64, "charge": -0.66, "hydrogen_bonds_accepted": 0, "angle_from_the_leaving_atom": 112}, {"atoms": "B6–F9", "group": "F", "length_ang": 1.453, "bond_order": 0.66, "charge": -0.51, "hydrogen_bonds_accepted": 1, "angle_from_the_leaving_atom": 109}]}], "ways_into_side_wells": [{"from": "intermediate 1", "to": "intermediate 3", "point": "saddle 4", "what": "Between the two ends of its descents, H23 moves from O13 to O8.", "unstable_mode_per_cm": "535i", "that_mode_mostly_changes": ["O8–H23", "O13–H23"], "free_energy_at_25_C_kJ_per_mol": {"ωB97M-V": 23.6, "PBE0-D3(BJ)": 16.8, "r²SCAN-D4": 10.2, "LC-ωPBE-D3(BJ)": 22.0}, "energy_without_thermal_terms_by_ωB97M-V_kJ_per_mol": -48.2, "centre": "B6", "centre's_charge": 0.96, "centre's_neighbours": [{"atoms": "B6–O5", "group": "O(Si), which leaves", "length_ang": 1.452, "bond_order": 0.78, "charge": -0.91, "hydrogen_bonds_accepted": 0}, {"atoms": "B6–O7", "group": "OH", "length_ang": 1.441, "bond_order": 0.84, "charge": -0.82, "hydrogen_bonds_accepted": 0, "angle_from_the_leaving_atom": 111}, {"atoms": "B6–O8", "group": "OH", "length_ang": 1.503, "bond_order": 0.68, "charge": -0.7, "hydrogen_bonds_accepted": 1, "angle_from_the_leaving_atom": 112}, {"atoms": "B6–F9", "group": "F", "length_ang": 1.442, "bond_order": 0.69, "charge": -0.54, "hydrogen_bonds_accepted": 0, "angle_from_the_leaving_atom": 107}], "other_changing_bonds": [{"atoms": "O8–H23", "length_ang": 1.241, "bond_order": 0.38}, {"atoms": "O13–H23", "length_ang": 1.177, "bond_order": 0.45}]}], "net_reaction": {"about": "That bond's reaction with the neutral reagent, between separate molecules in the continuum with no explicit water, each at 1 mol/L but for water, which is pure. Against eight measured equilibria, ωB97M-V's net reactions are 28 kJ/mol (109%) too favourable for the four in which HF replaces a borate's OH, and 6 (47%) off on average for the rest. Against the NBS tables (Wagman et al., J. Phys. Chem. Ref. Data 11, Suppl. 2, 1982), ωB97M-V in SMD hydrates a lone HF 14 kJ/mol (43%) too weakly, and a water 4 kJ/mol (16%) too strongly, which by itself makes the side with HF too high.", "smiles": "F + OB(O)O[Si](O)(O)O >> OB(O)F + O[Si](O)(O)O", "free_energy_at_25_C_kJ_per_mol": {"ωB97M-V": -24.8, "PBE0-D3(BJ)": -24.6, "r²SCAN-D4": -27.4, "LC-ωPBE-D3(BJ)": -23.5, "CCSD(T)": -23.3}, "energy_without_thermal_terms_by_ωB97M-V_kJ_per_mol": -15.8}, "other_saddles_or_held_points": {"about": "These are the structures' own B3LYP-D4 energies, with no thermal terms, above the reactants' complex. None is on the paths above.", "list": [{"between": ["the products' complex", "intermediate 1"], "is_a_saddle": true, "energy_kJ_per_mol": 38.8, "changing_bonds_ang": ["O–B 1.97", "O–H 1.04", "F–H 1.42"]}]}, "starts_in_the_search": 10453, "series": ["B–OSi(OH)₃, with OH or F on the centre, in which what changes is the number of F groups on the centre", "B(OH)₂ bound to a bridge, in which what changes is the group that leaves", "B(OH)₂–OSi(OH)₃ with each etchant"], "structures_ang": {"the separate cluster": ["O 2.422 1.452 0.560", "B 1.533 0.458 0.258", "O 1.956 -0.838 0.142", "O 0.203 0.745 0.060", "Si -1.135 -0.137 -0.262", "O -1.400 -1.011 1.094", "O -0.992 -1.056 -1.603", "O -2.360 0.864 -0.652", "H 2.009 2.328 0.617", "H 2.907 -0.954 0.293", "H -2.158 -1.614 1.121", "H -0.351 -1.783 -1.606", "H -2.633 1.546 -0.021"], "the reactants' complex": ["O -1.460 -1.376 0.656", "Si -1.825 0.175 0.274", "O -3.448 0.334 0.161", "O -1.410 1.240 1.426", "O -1.038 0.520 -1.110", "B -1.141 0.729 -2.461", "O -0.091 0.458 -3.286", "O -2.317 1.230 -2.967", "F 1.117 1.327 1.980", "F 0.971 -2.051 0.104", "N 1.823 1.934 -0.532", "O 1.476 -1.063 2.288", "O -0.816 -1.778 3.341", "O 1.922 -0.587 -1.805", "H -0.554 -1.698 0.377", "H -3.938 -0.284 -0.401", "H -0.447 1.312 1.676", "H 0.673 0.052 -2.803", "H -2.295 1.342 -3.929", "H 1.336 -1.489 1.345", "H 1.964 1.029 -1.035", "H 1.576 1.735 0.473", "H 1.056 2.448 -0.977", "H 2.676 2.498 -0.579", "H 1.359 -0.025 2.170", "H 0.669 -1.370 2.815", "H -1.243 -1.736 2.454", "H -0.893 -2.704 3.621", "H 2.714 -0.997 -2.181", "H 1.585 -1.205 -1.095"], "saddle 1": ["O 0.824 0.386 -2.377", "Si 0.560 1.576 -1.289", "O 1.374 2.903 -1.807", "O -0.985 2.086 -1.224", "O 1.005 1.119 0.207", "B 1.896 0.272 0.858", "O 2.032 0.550 2.231", "O 2.959 -0.243 0.117", "F 0.789 -1.331 0.981", "F -2.596 0.486 0.027", "N -2.404 -1.394 -1.869", "O -1.373 -0.539 1.861", "O -0.311 1.196 3.481", "O 0.291 -2.096 -1.436", "H 0.673 -0.553 -2.100", "H 2.300 2.792 -2.068", "H -1.632 1.511 -0.730", "H 2.673 -0.012 2.689", "H 3.595 -0.740 0.650", "H 0.592 1.053 3.104", "H -3.094 -2.146 -1.769", "H -1.439 -1.779 -1.761", "H -2.501 -0.976 -2.801", "H -2.559 -0.658 -1.131", "H -1.906 -0.081 1.078", "H -1.080 0.183 2.512", "H -0.528 2.122 3.287", "H 0.525 -1.913 -0.484", "H 0.805 -2.869 -1.710", "H -0.487 -0.907 1.472"], "intermediate 1": ["O 0.804 -1.804 0.446", "Si -0.191 -0.941 1.433", "O 0.753 -0.068 2.437", "O -1.118 -1.938 2.356", "O -1.209 0.001 0.613", "B -1.835 -0.010 -0.688", "O -2.778 1.139 -0.693", "O -2.489 -1.254 -1.061", "F -0.830 0.207 -1.717", "F -1.943 3.237 0.089", "N 0.642 2.479 -0.830", "O 3.171 -0.699 -0.399", "O 2.503 1.479 1.040", "O -0.565 -3.131 -1.443", "H 0.368 -2.357 -0.261", "H 1.409 0.549 2.026", "H -0.669 -2.583 2.922", "H -3.253 1.223 -1.534", "H -3.153 -1.516 -0.407", "H -2.326 2.329 -0.257", "H 1.352 2.201 -0.115", "H 0.278 1.632 -1.300", "H 1.069 3.105 -1.519", "H -0.164 2.950 -0.382", "H 3.903 -1.249 -0.083", "H 2.350 -1.174 -0.121", "H 2.926 0.741 0.525", "H 3.223 1.991 1.437", "H -1.356 -2.536 -1.366", "H -0.870 -4.003 -1.148"], "saddle 2": ["O 0.345 -2.328 -0.964", "Si 0.007 -1.561 0.425", "O -0.700 -2.673 1.369", "O 1.311 -0.935 1.181", "O -1.020 -0.292 0.042", "B -1.522 0.876 0.940", "O -1.175 0.643 2.315", "O -0.948 2.110 0.451", "F 0.734 -0.866 -3.054", "F -2.933 0.845 0.804", "N 2.582 0.804 -2.146", "O -1.686 -1.656 3.655", "O -1.399 0.166 -2.302", "O 1.720 1.640 0.423", "H 0.564 -1.806 -1.787", "H -1.065 -2.389 2.250", "H 1.562 -0.003 0.958", "H -0.269 0.913 2.522", "H -1.212 2.297 -0.462", "H -2.160 -0.327 -2.648", "H 2.282 1.169 -1.214", "H 1.852 0.140 -2.530", "H 3.476 0.311 -2.042", "H 2.714 1.588 -2.793", "H -2.638 -1.807 3.759", "H -1.605 -0.750 3.262", "H -1.248 -0.088 -1.087", "H -0.561 -0.232 -2.736", "H 2.220 2.266 0.967", "H 0.773 1.944 0.439"], "intermediate 2": ["O 1.602 -1.229 1.801", "Si 0.377 -1.857 0.939", "O 0.920 -2.557 -0.413", "O -0.426 -2.961 1.832", "O -0.669 -0.619 0.488", "B -1.424 0.361 1.535", "O -1.251 -0.225 2.821", "O -0.868 1.668 1.396", "F -0.759 0.125 -1.831", "F -2.772 0.278 1.116", "N 1.822 1.019 -1.673", "O -1.456 2.609 -1.143", "O -0.513 -2.388 -2.654", "O 1.803 1.382 1.135", "H 1.824 -0.279 1.620", "H 0.358 -2.602 -1.237", "H -0.854 -2.609 2.630", "H -0.532 0.190 3.317", "H -1.120 2.082 0.537", "H -0.720 -1.435 -2.501", "H 1.919 1.221 -0.651", "H 0.848 0.681 -1.854", "H 2.496 0.296 -1.946", "H 2.005 1.870 -2.215", "H -1.292 1.713 -1.520", "H -2.400 2.776 -1.284", "H -0.726 -0.308 -0.515", "H -1.370 -2.842 -2.650", "H 2.332 2.029 1.624", "H 0.847 1.611 1.298"], "saddle 3": ["O 1.068 -1.468 2.053", "Si -0.104 -2.027 1.069", "O 0.407 -2.865 -0.219", "O -0.996 -3.096 1.932", "O -1.000 -0.730 0.556", "B -1.514 0.896 1.547", "O -1.441 0.467 2.860", "O -0.592 1.816 1.071", "F 0.858 -1.580 -2.358", "F -2.795 0.954 1.041", "N 1.873 0.764 -1.599", "O -0.701 2.119 -1.628", "O -1.430 -0.471 -2.045", "O 1.969 0.943 1.278", "H 1.488 -0.599 1.823", "H 0.631 -2.377 -1.075", "H -1.258 -2.848 2.831", "H -0.560 0.579 3.243", "H -0.697 2.019 0.108", "H -2.167 -0.919 -2.485", "H 2.093 0.773 -0.585", "H 1.552 -0.197 -1.901", "H 2.697 1.048 -2.137", "H 1.099 1.432 -1.760", "H -1.124 1.274 -1.913", "H -1.164 2.830 -2.096", "H -1.251 -0.664 -0.411", "H -0.589 -0.943 -2.320", "H 2.561 1.478 1.828", "H 1.087 1.394 1.290"], "the products' complex": ["O 2.753 -1.888 1.160", "Si 1.704 -0.635 1.002", "O 1.719 -0.041 -0.530", "O 2.130 0.546 2.032", "O 0.221 -1.210 1.387", "B -0.741 -2.202 -1.931", "O -0.940 -2.572 -0.538", "O 0.636 -1.818 -2.179", "F -1.562 -1.063 -2.273", "F -1.147 -3.270 -2.788", "N -1.852 1.302 -0.732", "O -1.606 0.733 2.036", "O 0.445 2.645 1.930", "O 0.719 2.488 -0.849", "H 3.667 -1.763 0.865", "H 1.323 -0.652 -1.219", "H 1.561 1.365 2.051", "H -0.256 -1.742 0.680", "H 1.230 -2.581 -2.137", "H -1.848 -2.857 -0.359", "H -1.794 0.418 -1.266", "H -1.927 1.095 0.286", "H -0.981 1.851 -0.893", "H -2.668 1.838 -1.043", "H -2.262 0.500 2.710", "H -1.010 -0.049 1.939", "H 0.507 2.779 0.959", "H -0.374 2.116 2.053", "H 1.156 3.043 -1.511", "H 1.198 1.624 -0.841"], "intermediate 3": ["O 0.951 -1.365 0.827", "Si -0.069 -0.202 1.371", "O 0.812 0.947 2.115", "O -1.130 -0.819 2.480", "O -0.985 0.413 0.197", "B -1.627 0.011 -1.027", "O -2.762 0.843 -1.269", "O -2.037 -1.459 -1.009", "F -0.667 0.071 -2.116", "F -0.194 -2.949 -0.810", "N 0.893 2.396 -1.590", "O 3.525 -0.724 0.110", "O 2.756 1.835 0.433", "O -3.387 -1.898 1.234", "H 0.567 -2.047 0.193", "H 1.548 1.357 1.595", "H -0.775 -1.300 3.243", "H -3.223 0.590 -2.080", "H -2.648 -1.652 -0.237", "H -1.206 -2.171 -0.953", "H 0.391 1.521 -1.827", "H 1.626 2.211 -0.864", "H 0.217 3.076 -1.224", "H 1.331 2.783 -2.433", "H 2.616 -1.037 0.335", "H 3.667 -0.998 -0.810", "H 3.192 0.956 0.265", "H 3.460 2.455 0.676", "H -4.156 -1.319 1.356", "H -2.688 -1.524 1.817"], "saddle 4": ["O 0.128 2.326 -0.760", "Si 1.317 1.674 0.185", "O 2.233 2.959 0.636", "O 0.656 0.992 1.520", "O 2.152 0.614 -0.669", "B 2.012 -0.532 -1.549", "O 1.378 -0.151 -2.786", "O 1.223 -1.637 -0.903", "F 3.333 -1.064 -1.774", "F -1.644 -2.160 1.371", "N -2.177 0.446 1.533", "O 0.858 -1.652 1.815", "O -1.186 -1.726 -1.060", "O -2.070 0.777 -1.376", "H -0.249 3.178 -0.489", "H 2.850 2.849 1.374", "H 0.805 0.021 1.688", "H -2.073 -0.604 1.567", "H 1.367 -1.721 0.066", "H 1.298 -0.902 -3.390", "H -2.828 0.780 2.249", "H -1.235 0.857 1.672", "H -0.012 -1.651 -1.033", "H -2.507 0.711 0.592", "H 1.232 -2.085 2.597", "H -0.098 -1.937 1.746", "H -1.438 -1.947 -0.096", "H -1.538 -0.808 -1.237", "H -2.499 1.025 -2.209", "H -1.288 1.370 -1.282"]}, "run_times": ["search by a learned potential (OrbMol-v2) plus a model of solvation (30 atoms): 903 s on 32 vCPUs (AMD EPYC).", "convergence of saddles, with the descents to their ends, by B3LYP-D4 in C-PCM water, in PySCF, 5 runs (30 atoms): 493 to 948 s each on 16 vCPUs (AMD EPYC, Intel Xeon).", "relaxation of the lowest candidates by B3LYP-D4 in C-PCM water, in PySCF, 8 runs (30 atoms): 37 to 728 s each on 16 vCPUs (AMD EPYC, Intel Xeon).", "vibrations by B3LYP-D4 in C-PCM water, in PySCF, 10 runs (30 atoms): 591 to 1,128 s each on 32 vCPUs (AMD EPYC, Intel Xeon).", "def2-TZVPD single points in PySCF, in four functionals in SMD water, and in ωB97M-V also in C-PCM and a vacuum, 12 runs (30 atoms): 558 to 1,017 s each on 8 vCPUs (AMD EPYC, Intel Xeon).", "search by a learned potential (OrbMol-v2) plus a model of solvation, 3 runs (13 to 17 atoms): 172 to 483 s each on 16 vCPUs (AMD EPYC).", "relaxation of the lowest candidates by B3LYP-D4 in C-PCM water, in PySCF, 7 runs (2 to 17 atoms): 12 to 290 s each on 4 vCPUs (AMD EPYC).", "vibrations by B3LYP-D4 in C-PCM water, in PySCF, 3 runs (13 to 17 atoms): 160 to 165 s each on 16 vCPUs (AMD EPYC).", "def2-TZVPD single points in PySCF, in four functionals in SMD water, and in ωB97M-V also in C-PCM and a vacuum, 6 runs (2 to 17 atoms): 11 to 234 s each on 4 vCPUs (AMD EPYC, Intel Xeon).", "search by a learned potential (OrbMol-v2) plus a model of solvation, 3 runs (2 to 9 atoms): 11 to 208 s each on 4 vCPUs (AMD EPYC).", "vibrations by B3LYP-D4 in C-PCM water, in PySCF, 3 runs (2 to 9 atoms): 7 to 62 s each on 4 vCPUs (AMD EPYC)."]}